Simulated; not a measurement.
{"material": "amorphous SiO₂/largely crystalline HfO₂ with an oxide layer of 50% W and 50% Zr, at 10.9×10¹⁴ cations/cm²", "family": "thinner and thicker dipole layers between amorphous silica and largely crystalline hafnia", "design": {"dopant": "Zr", "codopant": "W", "share": 50, "cations": 12}, "added_cations_1e14_per_cm2": {"W": 5.44, "Zr": 5.44}, "method": "Learned potentials made this structure. NEP89 quenched the two films, and PET-MAD relaxed them, and then, with every mass set to 25 u, melted the middle of the stack at 5000 K, held it at 3200 K for 4.5 ps, cooled it to 1400 K in 9 ps and then to 100 K, and relaxed it. r²SCAN at 500 eV (PAW, Γ point, dipole correction) then relaxed it for up to 12 steps, towards 0.12 eV/Å. Atoms tagged 0 stayed where the potentials put them, and those tagged 2 moved as one body. The undoped stacks' and crystalline oxides' values were calculated beforehand in the DFT code, with the same PAW files. A threshold shift is the vacuum step of a blank, which is the same stack with a layer of HfO₂, less this stack's. The blank's layer has as many cations as this one. What HSE06 adds to the blank is taken from a blank with eight. No cell was tested for whether bonds still join the silica to the hafnia.", "check_against_measurements": "At this dose the method failed its check. With La, Al and Y, mean shifts from the blank were 0.37 V off, where predicting no shift gives 0.29, though the three came out in the measured order. From the stack with no layer, which wasn't the check's zero, they were 0.20 V off. The measured values were interpolated or scaled from other doses, and the other elements and quantities are unchecked at this one. No measured shift was compared for W. No measured shift was compared for Zr.", "limits": "There is no silicon channel, gate metal or fixed charge, and the layer was put at the interface by hand. The potentials have no explicit long-range electrostatics. PET-MAD's energies favour large dipoles more than r²SCAN's do, so it probably exaggerates differences between layers. The slab's free faces can set its gap. The melt's height is fixed by an assumed volume for each oxide, which the added thickness mostly repeats.", "note": "This is one small glass. Its step scatters from glass to glass by 0.6 to 1.2 V, depending on the layer, so only the mean of many is a prediction. A state's shares are as the DFT code divides it among the atoms, and another division would give other shares.", "zero_of_the_shifts": "The blank only adds HfO₂ to HfO₂, which should shift nothing, yet its vacuum step lies 0.41 ± 0.05 V from that of the stack with no layer, for an unknown cause. So the zero of these shifts is unsure by about that much, and those from the blank were mostly more negative than the measured ones. This layer's mean shift is negative from the blank and positive from the stack with no layer, so the calculation doesn't show which way it moves a threshold.", "threshold_shift_of_all_cells_V": {"mean": -0.16, "standard_error": 0.068, "cells": 128, "mean_from_the_stack_with_no_layer": 0.25}, "r2SCAN": {"vacuum_step_hafnia_less_silica_eV": -2.245, "slab_gap_eV": 2.42, "highest_filled_state_shares": {"O": 0.95, "Si": 0.03, "Hf": 0.01, "W": 0.01, "Zr": 0.01}, "lowest_empty_state_shares": {"O": 0.38, "Si": 0.0, "Hf": 0.08, "W": 0.53, "Zr": 0.01}, "threshold_shift_V": 0.836, "largest_force_left_eV_per_angstrom": 0.119, "dopants": {"W": {"effective_coordination_number": 4.12, "oxygen_bond_angstrom": 1.807, "share_of_its_oxygens_on_Si": 0.15, "share_of_its_oxygens_on_Hf": 0.5}, "Zr": {"effective_coordination_number": 5.24, "oxygen_bond_angstrom": 2.089, "share_of_its_oxygens_on_Si": 0.36, "share_of_its_oxygens_on_Hf": 0.43}}, "Si_O_Si_bridges": 42, "oxygens_on_one_Si": 13, "O_O_bonds": 0}, "structure_from_the_learned_potentials": {"cell_angstrom": [10.5, 10.5, 32.0], "elements": "O O Si O O O O O O O Si O O O Si Si O O Si Si O O Si Si O O Si O Si Si O Si Si Si Si Si O Si Si O Si O Si O O O O O Si O O O O O O Si O O O O O O O Si O O Si O O O O O Hf O O Hf O O O O O Hf Hf Hf O Hf O O O O Hf O O O Hf O O Hf Hf O O O O O O O Hf O O O Hf Hf Hf O O O O O O O O Hf O O O Hf Hf Hf O Hf O Hf O O Hf O O O O Hf Hf Hf O O O O W O O O W O Zr O W O Zr W O O O O O O O O Zr O O O O O O Zr O O O Zr O W W O Zr O O O", "tags": "010111010010110100001001011111000111000000000101000011110111110111111000211212212211112222212211112211211212211121122121221121121222211211221221111111111111111111111111111111111111111111", "positions_angstrom": [[8.918, 8.432, 8.465], [0.109, 0.256, 14.139], [9.775, 1.052, 7.231], [8.097, 10.146, 10.183], [0.531, 2.483, 15.033], [5.679, 0.3, 11.046], [4.837, 8.443, 8.063], [3.198, 0.512, 12.055], [6.283, 1.078, 8.679], [0.777, 1.049, 6.644], [5.481, 8.901, 13.623], [5.702, 6.305, 5.634], [7.293, 1.063, 15.959], [4.683, 6.485, 9.989], [7.134, 6.383, 6.507], [1.014, 0.958, 15.449], [3.78, 4.45, 5.38], [2.109, 9.531, 5.519], [1.842, 8.138, 6.36], [5.511, 2.351, 8.033], [6.547, 7.723, 13.338], [2.535, 3.349, 7.333], [4.111, 5.93, 6.03], [8.55, 3.426, 10.499], [6.579, 3.515, 7.81], [2.953, 3.22, 18.557], [0.329, 1.522, 10.109], [4.018, 4.968, 11.922], [2.982, 1.544, 13.276], [8.905, 8.719, 10.057], [4.159, 5.885, 7.654], [8.142, 3.76, 7.532], [2.794, 3.078, 8.902], [9.474, 5.27, 12.499], [3.37, 5.692, 10.592], [0.796, 7.324, 11.346], [8.94, 2.442, 6.932], [2.239, 0.499, 6.217], [9.228, 8.556, 6.874], [8.087, 7.658, 6.105], [5.133, 6.892, 8.497], [8.111, 5.044, 6.507], [3.501, 2.99, 6.069], [4.367, 2.756, 9.102], [4.866, 2.257, 6.559], [10.064, 2.867, 10.789], [2.849, 6.98, 5.711], [8.291, 4.489, 11.671], [3.508, 9.333, 8.392], [3.264, 0.193, 7.498], [6.653, 6.576, 8.049], [2.259, 8.384, 7.929], [8.033, 7.745, 11.044], [2.281, 6.879, 10.848], [1.755, 1.272, 16.985], [4.246, 10.085, 11.33], [0.204, 7.961, 6.417], [2.664, 4.512, 9.719], [7.499, 2.205, 10.631], [8.821, 6.53, 13.285], [4.509, 8.843, 12.327], [10.231, 4.227, 13.462], [8.663, 4.085, 9.043], [6.928, 0.754, 10.144], [3.535, 9.652, 9.945], [10.478, 8.421, 10.455], [8.015, 7.831, 12.692], [1.756, 2.006, 9.497], [10.483, 5.921, 11.401], [9.102, 10.183, 6.622], [2.8, 1.732, 5.286], [9.939, 0.973, 8.851], [10.339, 7.973, 26.287], [1.115, 5.3, 19.116], [1.16, 2.696, 22.145], [6.839, 2.725, 26.289], [1.538, 5.159, 22.975], [1.592, 4.019, 26.661], [3.339, 1.25, 24.9], [7.241, 5.041, 20.86], [10.337, 9.225, 24.703], [3.339, 2.724, 26.287], [10.078, 3.767, 22.657], [10.459, 9.142, 22.481], [8.655, 9.939, 23.018], [1.503, 6.224, 21.076], [8.589, 1.58, 26.714], [3.339, 6.501, 24.902], [6.84, 6.5, 24.901], [8.587, 9.268, 26.661], [8.589, 5.388, 25.189], [1.622, 10.373, 23.058], [10.34, 6.502, 24.898], [1.588, 1.578, 26.712], [5.094, 1.011, 21.081], [2.412, 5.077, 16.763], [2.909, 4.048, 14.451], [1.766, 1.003, 21.308], [3.339, 7.974, 26.289], [5.089, 1.578, 26.713], [0.189, 10.294, 20.904], [3.047, 4.888, 20.825], [10.338, 1.251, 24.901], [7.061, 1.865, 18.664], [8.481, 2.681, 22.573], [5.09, 6.828, 26.713], [6.765, 9.21, 22.543], [6.838, 9.224, 24.705], [10.338, 3.975, 24.707], [9.389, 8.525, 15.555], [6.926, 3.98, 22.595], [0.172, 0.158, 18.41], [6.84, 7.973, 26.288], [6.632, 10.236, 20.777], [8.545, 4.308, 18.717], [5.085, 4.019, 26.662], [8.586, 4.02, 26.663], [5.034, 4.723, 23.039], [6.839, 1.251, 24.902], [5.145, 0.032, 23.016], [8.591, 6.828, 26.714], [5.089, 0.138, 25.188], [5.176, 7.912, 22.611], [5.171, 4.65, 18.551], [3.339, 3.974, 24.704], [3.221, 3.928, 22.511], [3.29, 5.401, 18.451], [1.588, 0.138, 25.186], [8.561, 5.258, 23.075], [5.089, 5.388, 25.189], [5.088, 9.268, 26.662], [8.588, 0.139, 25.188], [6.839, 3.973, 24.706], [0.493, 6.289, 15.09], [3.529, 8.859, 22.712], [1.587, 9.269, 26.66], [1.81, 2.487, 12.69], [3.537, 2.049, 21.876], [3.339, 9.223, 24.704], [10.339, 2.724, 26.289], [1.166, 4.41, 15.35], [1.588, 5.388, 25.189], [1.588, 6.828, 26.714], [0.069, 3.928, 17.081], [0.254, 0.634, 11.412], [0.926, 7.956, 12.841], [4.89, 8.636, 16.874], [8.553, 6.932, 19.266], [8.314, 1.623, 13.605], [6.201, 10.335, 13.847], [8.589, 6.395, 20.866], [3.444, 9.987, 21.043], [6.95, 10.389, 18.542], [6.035, 2.797, 21.139], [4.474, 4.527, 13.678], [0.062, 2.325, 19.36], [6.643, 3.657, 19.282], [0.345, 8.008, 14.63], [3.588, 9.914, 17.199], [5.199, 8.987, 18.797], [4.491, 2.062, 16.531], [10.181, 0.402, 16.442], [8.812, 10.049, 18.736], [4.69, 8.621, 15.026], [4.451, 2.244, 13.483], [8.73, 9.172, 13.182], [2.985, 9.124, 19.124], [4.654, 1.065, 19.116], [1.159, 8.99, 18.388], [2.786, 7.187, 19.745], [10.036, 4.887, 20.902], [7.64, 7.611, 21.749], [10.173, 7.341, 21.479], [6.411, 1.832, 14.373], [4.596, 6.048, 14.415], [1.627, 8.75, 15.472], [2.124, 0.669, 19.327], [10.386, 2.035, 12.961], [4.188, 7.069, 17.374], [3.398, 1.686, 17.818], [10.31, 4.001, 18.805], [6.644, 9.12, 16.796], [8.651, 10.39, 14.901], [2.498, 0.82, 14.652], [1.889, 7.84, 22.314], [6.143, 3.897, 14.153]]}, "structure_after_r2SCAN": {"cell_angstrom": [10.5, 10.5, 32.0], "elements": "O O Si O O O O O O O Si O O O Si Si O O Si Si O O Si Si O O Si O Si Si O Si Si Si Si Si O Si Si O Si O Si O O O O O Si O O O O O O Si O O O O O O O Si O O Si O O O O O Hf O O Hf O O O O O Hf Hf Hf O Hf O O O O Hf O O O Hf O O Hf Hf O O O O O O O Hf O O O Hf Hf Hf O O O O O O O O Hf O O O Hf Hf Hf O Hf O Hf O O Hf O O O O Hf Hf Hf O O O O W O O O W O Zr O W O Zr W O O O O O O O O Zr O O O O O O Zr O O O Zr O W W O Zr O O O", "tags": "010111010010110100001001011111000111000000000101000011110111110111111000211212212211112222212211112211211212211121122121221121121222211211221221111111111111111111111111111111111111111111", "positions_angstrom": [[8.918, 8.432, 8.465], [0.118, 0.293, 14.14], [9.775, 1.052, 7.231], [8.102, 10.157, 10.18], [0.526, 2.529, 15.04], [5.69, 0.312, 11.054], [4.837, 8.443, 8.063], [3.22, 0.542, 12.063], [6.283, 1.078, 8.679], [0.777, 1.049, 6.644], [5.495, 8.935, 13.631], [5.702, 6.305, 5.634], [7.299, 1.059, 16.011], [4.695, 6.473, 9.991], [7.134, 6.383, 6.507], [1.016, 1.002, 15.445], [3.78, 4.45, 5.38], [2.109, 9.531, 5.519], [1.842, 8.138, 6.36], [5.511, 2.351, 8.033], [6.571, 7.77, 13.352], [2.535, 3.349, 7.333], [4.111, 5.93, 6.03], [8.551, 3.438, 10.499], [6.579, 3.515, 7.81], [2.938, 3.274, 18.551], [0.324, 1.533, 10.107], [4.019, 4.955, 11.93], [2.994, 1.574, 13.279], [8.918, 8.734, 10.051], [4.159, 5.885, 7.654], [8.142, 3.76, 7.532], [2.794, 3.078, 8.902], [9.478, 5.298, 12.485], [3.379, 5.687, 10.592], [0.814, 7.342, 11.33], [8.94, 2.442, 6.932], [2.239, 0.499, 6.217], [9.228, 8.556, 6.874], [8.087, 7.658, 6.105], [5.133, 6.892, 8.497], [8.111, 5.044, 6.507], [3.501, 2.99, 6.069], [4.367, 2.756, 9.102], [4.866, 2.257, 6.559], [10.069, 2.887, 10.785], [2.849, 6.98, 5.711], [8.293, 4.511, 11.666], [3.508, 9.333, 8.392], [3.264, 0.193, 7.498], [6.653, 6.576, 8.049], [2.259, 8.384, 7.929], [8.049, 7.775, 11.058], [2.296, 6.879, 10.845], [1.749, 1.327, 16.989], [4.255, 10.104, 11.329], [0.204, 7.961, 6.417], [2.667, 4.513, 9.721], [7.51, 2.212, 10.637], [8.827, 6.549, 13.288], [4.52, 8.871, 12.342], [10.23, 4.255, 13.454], [8.663, 4.085, 9.043], [6.933, 0.764, 10.141], [3.542, 9.659, 9.949], [10.493, 8.44, 10.443], [8.039, 7.86, 12.699], [1.755, 2.012, 9.505], [10.485, 5.948, 11.392], [9.102, 10.183, 6.622], [2.8, 1.732, 5.286], [9.939, 0.973, 8.851], [10.324, 7.989, 26.315], [1.104, 5.344, 19.145], [1.134, 2.737, 22.153], [6.824, 2.741, 26.317], [1.52, 5.19, 23.013], [1.577, 4.035, 26.689], [3.324, 1.266, 24.928], [7.227, 5.088, 20.882], [10.322, 9.241, 24.731], [3.324, 2.74, 26.315], [10.066, 3.82, 22.677], [10.462, 9.18, 22.501], [8.649, 9.964, 23.049], [1.495, 6.274, 21.104], [8.574, 1.596, 26.742], [3.324, 6.517, 24.93], [6.825, 6.516, 24.929], [8.572, 9.284, 26.689], [8.574, 5.404, 25.216], [1.612, 10.416, 23.084], [10.325, 6.519, 24.926], [1.573, 1.594, 26.74], [5.082, 1.061, 21.091], [2.38, 5.132, 16.774], [2.921, 4.091, 14.473], [1.754, 1.046, 21.318], [3.324, 7.99, 26.316], [5.074, 1.594, 26.741], [0.191, 10.32, 20.929], [3.031, 4.936, 20.867], [10.323, 1.267, 24.929], [7.034, 1.934, 18.672], [8.47, 2.739, 22.612], [5.075, 6.844, 26.741], [6.759, 9.266, 22.547], [6.823, 9.24, 24.733], [10.323, 3.991, 24.735], [9.414, 8.56, 15.58], [6.908, 4.024, 22.612], [0.175, 0.218, 18.394], [6.825, 7.989, 26.316], [6.619, 10.294, 20.793], [8.529, 4.357, 18.752], [5.07, 4.035, 26.69], [8.57, 4.036, 26.691], [5.016, 4.752, 23.078], [6.824, 1.267, 24.929], [5.132, 0.079, 23.041], [8.576, 6.844, 26.742], [5.074, 0.154, 25.216], [5.164, 7.97, 22.643], [5.135, 4.71, 18.579], [3.324, 3.99, 24.731], [3.2, 3.961, 22.534], [3.253, 5.458, 18.446], [1.573, 0.154, 25.214], [8.546, 5.305, 23.103], [5.074, 5.404, 25.217], [5.073, 9.284, 26.69], [8.572, 0.155, 25.216], [6.824, 3.989, 24.733], [0.508, 6.346, 15.056], [3.518, 8.909, 22.732], [1.572, 9.285, 26.687], [1.815, 2.511, 12.704], [3.52, 2.087, 21.899], [3.324, 9.239, 24.732], [10.324, 2.74, 26.317], [1.161, 4.462, 15.334], [1.573, 5.405, 25.217], [1.573, 6.844, 26.741], [0.021, 4.019, 17.065], [0.243, 0.662, 11.424], [0.95, 7.979, 12.821], [4.869, 8.689, 16.873], [8.55, 6.99, 19.29], [8.31, 1.648, 13.65], [6.216, 10.359, 13.889], [8.579, 6.438, 20.886], [3.428, 10.034, 21.058], [6.946, 10.464, 18.514], [6.026, 2.844, 21.16], [4.486, 4.542, 13.69], [0.049, 2.375, 19.331], [6.616, 3.723, 19.289], [0.351, 8.068, 14.606], [3.598, 9.991, 17.19], [5.181, 9.055, 18.804], [4.494, 2.121, 16.545], [10.178, 0.454, 16.443], [8.804, 10.14, 18.756], [4.688, 8.631, 15.03], [4.462, 2.277, 13.498], [8.786, 9.177, 13.212], [2.99, 9.169, 19.138], [4.634, 1.136, 19.142], [1.169, 9.054, 18.387], [2.76, 7.248, 19.789], [10.018, 4.939, 20.923], [7.614, 7.646, 21.762], [10.159, 7.385, 21.51], [6.42, 1.864, 14.429], [4.615, 6.078, 14.394], [1.641, 8.812, 15.432], [2.122, 0.72, 19.337], [10.391, 2.069, 12.962], [4.138, 7.141, 17.403], [3.39, 1.735, 17.819], [10.293, 4.059, 18.79], [6.632, 9.136, 16.81], [8.662, 10.416, 14.922], [2.506, 0.867, 14.665], [1.875, 7.877, 22.362], [6.155, 3.923, 14.193]]}, "run_times": ["melt and quench of 2 cells with the learned potential PET-MAD, 64 runs (186 atoms): 4,592 to 6,851 s each on 4 vCPUs (AMD EPYC).", "r²SCAN relaxation, 128 runs (186 atoms): 148 to 1,033 s each on 16 vCPUs (AMD EPYC, Intel Xeon).", "HSE06 single point, 4 runs (186 atoms): 611 to 1,264 s each on 16 vCPUs (AMD EPYC, Intel Xeon)."]}